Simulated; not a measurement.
{"formula": "KLiFe2Br8", "space_group": "P-3", "property": "effective masses", "method": {"name": "r²SCAN+U+rVV10 without spin–orbit coupling or phonons, as the bare bands' conductivity masses, averaged over each edge's carriers at 300 K", "program": "The DFT code and BoltzTraP2 26.3.1"}, "notes": ["A carrier's mass is the harmonic mean over directions.", "The distance to the next band is the least at one k-point, among the states within 0.1 eV of the edge.", "The masses are averaged over magnetic domains.", "The moments are held in their order, which a real crystal may have lost at 300 K. Another order, even of nearly the same energy, can halve or double a heavy mass.", "These masses can depend strongly on the U, and with the same U two codes differed by a quarter in one of our tests. Real carriers in such a crystal may hop as small polarons, which are left out.", "The remaining notes are on the crystal's structure and ground state.", "In our tests on five chlorides and bromides, the gap in r²SCAN with a U was up to 1.5 eV too narrow.", "r²SCAN+U+rVV10 can choose the wrong magnetic order, or give one to a crystal that really has none."], "caution": "Some of these results are doubtful; see the notes after them.", "values": {"electron_mass_mₑ": 23, "electron_masses_by_direction_mₑ": {"in the ab plane": 18, "along c": 48}, "electron_density_of_states_mass_mₑ": 15, "effective_density_of_conduction_states_at_300_K_per_cm3": 1.5e+21, "distance_to_the_next_conduction_band_of_its_spin_eV": 0.0, "hole_mass_mₑ": 4.2, "hole_masses_by_direction_mₑ": {"in the ab plane": 4.5, "along c": 3.6}, "hole_density_of_states_mass_mₑ": 5.8, "effective_density_of_valence_states_at_300_K_per_cm3": 3.5e+20, "distance_to_the_next_valence_band_of_its_spin_eV": 0.0}, "structure": {"cell": {"a": 6.629, "c": 9.371}, "sites": [["K", "1a", 0, 0, 0], ["Li", "1b", 0, 0, 0.5], ["Fe", "2d", "1/3", "2/3", 0.2534], ["Br", "2d", "1/3", "2/3", 0.0031], ["Br", "6g", -0.0045, 0.324, 0.326]], "relaxed_in": "r²SCAN+U+rVV10 (U = 2.5 eV on Fe)", "starting_structure": "a calculated one from the Alexandria database"}, "ground_state": {"method": "r²SCAN+U+rVV10", "program": "dft", "energy_above_hull_meV_per_atom": 21, "magnetic_order": "antiferromagnetic"}, "notes_on_the_results": {"notes": ["The magnetic cell is twice as large as the crystal's primitive cell. That folds the bands, so the next band can be the same one, brought from another wavevector."], "on_the_method": {"known_error": "We have no test on magnets or on bands as narrow as its electrons' and holes', whose masses depend strongly on the functional and the U, and whose real carriers often hop as small polarons."}}, "run_times": {"this_property": ["r²SCAN+U+rVV10 single point with band energies, 5 runs (24 atoms, 72 k-points, spin-polarised): from 83 s (bands at 42 k-points) to 3.5 min (bands at 320 k-points) on 16 vCPUs (Intel Xeon), summing to 13 min.", "BoltzTraP2, band interpolation and Boltzmann transport (24 atoms, 42 bands, 555 irreducible k-points): 11 s on 4 vCPUs (Intel Xeon).", "Together these used 3.5 vCPU-hours."]}}